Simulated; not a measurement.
{"formula": "YSc2MgGa4", "space_group": "R-3m", "property": "orbital make-up of the electronic states", "method": {"name": "r²SCAN, with Löwdin's projections of the states", "program": "our DFT code", "known_error": "In our tests on 61 crystals, our DFT code and VASP agreed within 0.05 eV on a centre and 1 point on a share nine times in ten, but another choice of orbitals often changes a share by 10 to 60% of itself, and typically moves a centre by 0.1 eV, or by 0.3 for an early metal's d and 0.7 for a metal's p."}, "notes": ["Our DFT code projects the states on free atoms' orbitals, made orthogonal by Löwdin's method, and our own script averages over energy, so counts and shares are approximate.", "A shell's centre is the mean energy of the middle 80% of its filled states, over all its element's atoms, and its marks are the means around their 10% and 90% points. Its count includes its share of the bonds, so a formally empty shell has one too.", "Energies are from the Fermi level, and states are counted down to −17 eV. A shell may have gaps between its marks, so its centre is a mean and needn't be a level. Weight in a distant band can pull a mark far out, and the centre too.", "Densities of states are of both spins, and are converged to about 5%, except beside narrow peaks and in dips. Those at the Fermi level are averaged over about 0.1 eV, so beside a steep edge they take in its tail.", "The rest of the states lies in shells that aren't named, such as most elements' outer s, or in no orbital, as between the atoms. Most metals' empty p shells aren't projected on, so their neighbours' counts and shares take in part of that weight.", "The d shells of Y and Sc are wide enough to take in part of the neighbours' states, so their weight in the filled states and at the Fermi level can be too high."], "structure": {"cell": {"a": 4.756, "c": 24.196}, "sites": [["Y", "3a", 0, 0, 0], ["Sc", "6c", 0, 0, 0.2434], ["Mg", "3b", 0, 0, 0.5], ["Ga", "6c", 0, 0, 0.1255], ["Ga", "6c", 0, 0, 0.3786]], "relaxed_in": "r²SCAN", "starting_structure": "a calculated one from the Alexandria database"}, "values": {"filled_shells": {"Y 4d": {"electrons_per_atom": 2.3, "centre_eV": -2.39, "lower_mark_eV": -6.5, "upper_mark_eV": -0.4}, "Sc 3d": {"electrons_per_atom": 1.9, "centre_eV": -2.01, "lower_mark_eV": -5.8, "upper_mark_eV": -0.3}, "Ga 4s": {"electrons_per_atom": 1.3, "centre_eV": -6.49, "lower_mark_eV": -8.4, "upper_mark_eV": -2.9}, "Ga 4p": {"electrons_per_atom": 2.4, "centre_eV": -2.61, "lower_mark_eV": -6.3, "upper_mark_eV": -0.7}}, "states_at_the_fermi_level_per_eV_per_atom": 0.5, "mean_states_per_eV_per_atom_in_ranges_from_the_fermi_level": {"−1.5 to 0 eV": 0.46, "−0.3 to 0 eV": 0.46, "0 to 0.3 eV": 0.5, "0 to 1.5 eV": 0.88}, "shares_at_the_fermi_level_percent": {"Sc 3d": 40, "Ga 4p": 29, "Y 4d": 16, "Ga 4s": 6, "the rest": 9}, "states_at_the_fermi_level_per_eV_per_atom_of_its_element": {"Y 4d": 0.64, "Sc 3d": 0.8, "Ga 4s": 0.06, "Ga 4p": 0.29}}, "ground_state": {"method": "r²SCAN", "program": "our DFT code", "energy_above_hull_meV_per_atom": 138, "magnetic_order": "none"}, "notes_on_the_results": {"notes": ["Within 1.5 eV of the Fermi level the density of states, per eV and atom and averaged over about 0.1 eV, is highest (1.40) at the upper end of that range. Within 1.5 eV of the Fermi level it is lowest (0.35) at −0.40 eV."]}, "run_times": {"this_property": ["Our DFT code, r²SCAN single point with density of states (8 atoms, 9×9×9 k-mesh, 16×16×16 k-mesh for the density of states): 61 s on 16 vCPUs (Intel Xeon)."]}}